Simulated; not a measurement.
{"formula": "SrRuN3", "space_group": "P2/m", "property": "band gap", "method": {"name": "HSE06, without phonons or spin–orbit coupling", "program": "dft", "known_error": "In our tests HSE06 closed several narrow gaps, of up to 0.3 eV, and an optical one of 0.75 eV. A zero can also be false where the real crystal has a lower symmetry."}, "notes": ["The calculation keeps the crystal's symmetry, so it could miss a gap that needs orbitals or charges to order, or atoms to pair."], "structure": {"cell": {"a": 5.62, "b": 3.772, "c": 7.297, "beta": 109.15}, "sites": [["Sr", "2m", 0.1726, 0, 0.8025], ["Ru", "2n", 0.3186, 0.5, 0.1841], ["N", "1b", 0, 0.5, 0], ["N", "1e", 0.5, 0.5, 0], ["N", "2n", 0.2495, 0.5, 0.4156], ["N", "2n", 0.3002, 0.5, 0.5891]], "relaxed_in": "r²SCAN", "starting_structure": "a calculated one from the Alexandria database"}, "values": {"band_gap_eV": 0.0}, "ground_state": {"method": "r²SCAN", "program": "dft", "energy_above_hull_meV_per_atom": 60, "band_gap_eV": 0.0, "magnetic_order": "none"}, "run_times": {"this_property": ["HSE06 single point with band energies (10 atoms, 120 k-points, bands at 10 k-points): 24 s on 16 vCPUs (AMD EPYC).", "HSE06 single point (10 atoms, 120 k-points): 18 s on 16 vCPUs (AMD EPYC).", "Together these used 11 vCPU-minutes."]}}